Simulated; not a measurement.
{"formula": "C44H26", "space_group": "P-1", "property": "effective masses", "method": {"name": "r²SCAN+rVV10 without spin–orbit coupling or phonons, as the bare bands' conductivity masses, averaged over each edge's carriers at 300 K", "program": "The DFT code and BoltzTraP2 26.3.1", "known_error": "We have no test on crystals of molecules, whose masses depend strongly on the functional, and whose real carriers often hop as small polarons."}, "notes": ["A carrier's mass is the harmonic mean over directions.", "The distance to the next band is the least at one k-point, among the states within 0.1 eV of the edge.", "Coordinates of k are in the reciprocal axes of the conventional cell."], "caution": "The crystal's structure or ground state is in some doubt; see the notes after the results.", "structure": {"cell": {"a": 7.841, "b": 8.61, "c": 10.649, "alpha": 99.08, "beta": 90.6, "gamma": 113.99}, "sites": [["C", "2i", 0.0138, 0.1384, 0.3349], ["C", "2i", 0.0128, 0.4886, 0.7931], ["C", "2i", 0.0359, 0.4139, 0.2852], ["C", "2i", 0.0436, 0.7702, 0.7455], ["C", "2i", 0.067, 0.6952, 0.2398], ["C", "2i", 0.1336, 0.2227, 0.4411], ["C", "2i", 0.1397, 0.5761, 0.9001], ["C", "2i", 0.1626, 0.5015, 0.3951], ["C", "2i", 0.1713, 0.8536, 0.8546], ["C", "2i", 0.189, 0.7791, 0.3448], ["C", "2i", 0.2098, 0.4062, 0.4763], ["C", "2i", 0.2159, 0.7544, 0.9302], ["C", "2i", 0.2405, 0.6853, 0.426], ["C", "2i", 0.2478, 0.1199, 0.0165], ["C", "2i", 0.2623, 0.0431, 0.8935], ["C", "2i", 0.3296, 0.4946, 0.5866], ["C", "2i", 0.3381, 0.2967, 0.0572], ["C", "2i", 0.3612, 0.7676, 0.537], ["C", "2i", 0.3746, 0.1511, 0.8141], ["C", "2i", 0.4043, 0.6734, 0.6166], ["C", "2i", 0.4514, 0.4057, 0.9782], ["C", "2i", 0.469, 0.3275, 0.8561], ["H", "2i", 0.0263, 0.766, 0.1784], ["H", "2i", 0.0407, 1.0012, 0.6897], ["H", "2i", 0.174, 0.1506, 0.5015], ["H", "2i", 0.1618, 0.0395, 0.0805], ["H", "2i", 0.1773, 0.5021, 0.9595], ["H", "2i", 0.2478, 0.9191, 0.3694], ["H", "2i", 0.3161, 0.8197, 1.0129], ["H", "2i", 0.3183, 0.3489, 0.1525], ["H", "2i", 0.3628, 0.4206, 0.6487], ["H", "2i", 0.393, 0.0957, 0.7192], ["H", "2i", 0.4174, 0.9073, 0.5616], ["H", "2i", 0.4397, 0.5964, 0.2076], ["H", "2i", 0.4952, 0.74, 0.7033]], "relaxed_in": "r²SCAN+rVV10", "starting_structure": "a measured one from the Crystallography Open Database"}, "values": {"electron_mass_mₑ": 1.2, "electron_masses_by_direction_mₑ": {"at 20° from [111]": 0.48, "at 8° from [1−11]": 2.4, "at 19° from [10−1]": 23}, "electron_density_of_states_mass_mₑ": 2.9, "effective_density_of_conduction_states_at_300_K_per_cm3": 1.3e+20, "conduction_bottom_at": "zone-boundary point k = (0.5, 0, −0.5)", "distance_to_the_next_conduction_band_eV": 0.36, "hole_mass_mₑ": 1.2, "hole_masses_by_direction_mₑ": {"at 12° from [111]": 0.67, "at 15° from [01−1]": 1.4, "at 10° from a": 4.0}, "hole_density_of_states_mass_mₑ": 1.8, "effective_density_of_valence_states_at_300_K_per_cm3": 6.2e+19, "valence_top_at": "zone-boundary point k = (0.5, −0.5, 0.5)", "distance_to_the_next_valence_band_eV": 0.34}, "ground_state": {"method": "r²SCAN+rVV10", "program": "dft", "energy_above_hull_meV_per_atom": 141, "magnetic_order": "none"}, "notes_on_the_results": {"notes": ["The remaining notes are on the crystal's structure and ground state.", "In our tests on crystals of molecules, so narrow a gap in r²SCAN+rVV10 was typically 25 to 40% narrower than HSE06's, which may itself be too narrow."]}, "run_times": {"this_property": ["r²SCAN+rVV10 single point with band energies, 6 runs (70 atoms, 18 k-points): from 12 s (bands at 1 k-point) to 74 s (bands at 320 k-points) on 16 vCPUs, summing to 4.0 min.", "BoltzTraP2, band interpolation and Boltzmann transport (70 atoms, 4 bands, 573 irreducible k-points): 6 s on 4 vCPUs (AMD EPYC).", "Together these used 64 vCPU-minutes."]}}